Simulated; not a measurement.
{"formula": "RbSnSb", "space_group": "R3m", "property": "electric field gradients and quadrupole couplings", "method": {"name": "r²SCAN+rVV10", "program": "dft", "known_error": "In our tests on 74 crystals, 83 quadrupole couplings of various elements lay typically 10% from the measured ones, and within 25% four times in five, though small ones can be far off."}, "notes": ["The gradients are for atoms at rest. Vzz is the tensor's principal value of largest size. A coupling is the size of eQVzz/h, for the isotope's tabulated quadrupole moment Q (Stone, IAEA, INDC(NDS)-0833, 2021).", "Spin–orbit coupling is left out, which can move the gradients at and beside Sn and Sb. In our tests it moved some heavy elements' by next to nothing, and Bi's in Bi₂Se₃ by over half.", "The remaining notes are on the crystal's structure and ground state.", "Without spin–orbit coupling, a narrow gap in r²SCAN+rVV10 of a compound of Sb, Te, Hg or Tl can be too wide as well as too narrow.", "With spin–orbit coupling a gap in r²SCAN+rVV10 is usually too narrow, so it needn't be nearer the real one than the gap without."], "structure": {"cell": {"a": 4.394, "c": 20.647}, "sites": [["Rb", "3a", 0, 0, 0], ["Sn", "3a", 0, 0, 0.1996], ["Sb", "3a", 0, 0, 0.7974]], "relaxed_in": "r²SCAN+rVV10", "starting_structure": "a calculated one from the Alexandria database"}, "values": {"sites": {"Rb": {"Vzz_1e21_V_per_m2": -3.58, "asymmetry": 0.0, "isotope": "87Rb", "quadrupole_coupling_size_MHz": 11.5, "highest_NQR_line_MHz": 5.77}, "Sn": {"Vzz_1e21_V_per_m2": -15.5, "asymmetry": 0.0}, "Sb": {"Vzz_1e21_V_per_m2": -13.4, "asymmetry": 0.0, "Vzz_axis": "along c", "isotope": "121Sb", "quadrupole_coupling_size_MHz": 176, "highest_NQR_line_MHz": 52.8}}}, "ground_state": {"method": "r²SCAN+rVV10", "program": "dft", "energy_above_hull_meV_per_atom": 0, "magnetic_order": "none"}, "notes_on_the_results": {"notes": ["By Löwdin's projections, Sb's p orbital along the axis of Vzz holds 1.39 electrons, and the two across it 1.13 each on average. These counts move charge from anions to cations, so they compare only between sites with like neighbours, and to about 0.03 electron. In our tests such counts followed large changes of a gradient, but not always those of about 10%."]}, "run_times": {"this_property": ["r²SCAN+rVV10 single point with electric field gradients (3 atoms, 392 k-points): 15 s on 4 vCPUs (Intel Xeon).", "r²SCAN+rVV10 single point (3 atoms, 392 k-points): 15 s on 4 vCPUs (Intel Xeon).", "Together these used 2.0 vCPU-minutes."]}}